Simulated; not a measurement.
{"formula": "Rb3Hg2F7", "space_group": "I4/mmm", "property": "refractive index and optical absorption", "method": {"name": "r²SCAN by independent particles, moved to HSE06's gap, without excitons, local fields, phonons or spin–orbit coupling", "program": "dft", "known_error": "In our tests on 54 crystals with direct gaps over 1.2 eV, it missed the refractive index measured below the gap by 3% on average, while Abbe numbers were about a quarter too high, and absorption near the edge was often only half the measured."}, "notes": ["If p, d or f levels of Hg form a band edge, spin–orbit coupling mixes them, which can brighten a weak or forbidden transition, though not one that parity forbids, and can shrink the spread between polarisations.", "The onsets share the error of HSE06's gap. In our tests on 150 semiconductors to which it gave 1 to 4 eV, HSE06 missed the measured gap by 0.3 eV on average, and was up to about 1 eV too narrow in ionic ones.", "Coordinates of k are in the reciprocal axes of the conventional cell.", "The remaining notes are on the crystal's structure and ground state.", "The gap of a halide in r²SCAN is typically 25 to 35% too narrow, by our tests.", "With spin–orbit coupling a gap in r²SCAN is usually too narrow, so it needn't be nearer the real one than the gap without."], "caution": "Some of these results are doubtful; see the notes after them.", "structure": {"cell": {"a": 4.569, "c": 22.638}, "sites": [["Rb", "2a", 0, 0, 0], ["Rb", "4e", 0, 0, 0.1817], ["Hg", "4e", 0, 0, 0.3999], ["F", "2b", 0, 0, 0.5], ["F", "4e", 0, 0, 0.3011], ["F", "8g", 0, 0.5, 0.0961]], "relaxed_in": "r²SCAN", "starting_structure": "a calculated one, made by putting other elements into a structure from the Materials Project or the Crystallography Open Database and relaxing it with the learned potential PET-OMat"}, "values": {"refractive_index_at_long_wavelengths": 1.57, "electronic_permittivity": 2.45, "refractive_index_at_589_nm": 1.59, "birefringence_at_long_wavelengths": 0.0, "birefringence_at_589_nm": 0.002, "abbe_number": 36, "onset_of_direct_absorption_at_1_per_μm_eV": 4.82, "onset_above_band_gap_eV": 1.8, "onset_of_direct_absorption_at_10_per_μm_eV": 5.14, "direct_absorption_at_589_nm_per_μm": 0, "efficiency_of_an_ideal_solar_cell_0.5_μm_thick_by_direct_absorption_percent": 0.0}, "ground_state": {"method": "r²SCAN", "program": "dft", "energy_above_hull_meV_per_atom": 4, "magnetic_order": "none"}, "notes_on_the_results": {"notes": ["Every transition is moved up by 1.27 eV, which makes the least direct gap 4.68 eV, as in HSE06. The band gap in HSE06 is 3.02 eV, and without phonons nothing is absorbed between the two.", "The transition across r²SCAN's least direct gap, at a point near k = (0.18, 0, 0), is weak: its Kane energy 2|p|²/m is 0.01 eV, as a mean over polarisations (0.00 across c and 0.04 along c). The first transition at that point whose mean Kane energy is 1 eV or more lies 1.26 eV higher.", "Some polarisation reaches 1 per μm at 4.74 eV, and at 5.00 eV all of them do, a spread of 0.26 eV. By axis, it is first reached at 5.00 eV across c and 4.74 eV along c.", "Up to 12 eV, the mean ε₂, smoothed by 0.1 eV, has peaks of 2.4 at 5.9 eV, 1.8 at 6.8 eV and 0.71 at 9.9 eV.", "Sunlight (AM1.5G) offers 1.8 mA/cm² above the band gap of 3.02 eV, of which a film 500 nm thick on a mirror, with no reflection at its front, absorbs 0.0 by direct transitions. With only the radiative loss of a perfect absorber with that gap, a film's efficiency would be 0.0%. With so indirect a gap a real film also absorbs with a phonon's help, as silicon does, and could be far more efficient.", "Spin–orbit coupling, which is left out, narrows the least direct gap by 0.13 eV, and may move the onsets by as much."]}, "run_times": {"this_property": ["HSE06 single point with band energies (12 atoms, 49 k-points, bands at 7 k-points): 11 s on 16 vCPUs (AMD EPYC).", "r²SCAN single point with independent-particle optics (12 atoms, 72 k-points, 104 bands, k·p interpolation between the k-points): 44 s on 4 vCPUs (Intel Xeon).", "r²SCAN single point with independent-particle optics (12 atoms, 72 k-points, 1 k-point for the optics, 22 empty bands): 11 s on 4 vCPUs (Intel Xeon).", "Together these used 6.6 vCPU-minutes."]}}